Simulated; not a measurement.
{"film": "amorphous In–Zn oxide (In:Zn = 1:5)", "defect": "one added H", "method": "Plane-wave PAW DFT in VASP 6.6.1, with the potentials In_d, Ga_d_GW, Zn, O and H, at 450 eV, in a periodic amorphous cell of about 72 metal atoms, made self-consistent at the one k-point (¼, ¼, ¼). Each run begins with a rough one in PBEsol, which in a charged cell gives a BRMIX warning, as it starts from neutral atoms. Every run is a single point at a structure that r²SCAN relaxed in our DFT code, in a cell that a learned potential had quenched. A defect's structure is a minimum from a search about one site. It needn't be the lowest there, nor its charge the stable one. The cell has one defect for about 100 O, and a uniform background cancels any charge. Its O are matched to the perfect film's by the least movement, which also names any vacant site, and a distance from the defect is from the nearest of that site and its H. r²SCAN and LAK are meta-GGAs, and HSE06 is a screened hybrid. A shift is a core electron's binding energy, as XPS sees it, less its element's mean in the perfect cell. An initial-state shift has no hole, and is that of the depth of r²SCAN's 1s level, for the metals too. A shift with the hole comes from the cost in total energy of taking an electron from one atom's O 1s, In 3d, Ga 2p or Zn 2p shell and out of the cell, while the valence electrons relax, without spin, and the atoms and the other core electrons are held. That cost less the 1s level's depth is set against its mean over eight O, or two atoms of that metal, drawn at random from the perfect cell, and the difference is added to the initial-state shift. A defect's cell is aligned with the perfect one on the levels of the half of the atoms that lie furthest from the defect. The atoms described are any hydroxyl's O, the nearest metal to any H on metal and, where electrons are trapped, the nearby metal or pair of metals whose spheres gain most s electrons in r²SCAN. Beside an H, those must also match the metals that hold the electrons in our DFT code. If that leaves no O or no metal, the most changed one is added, which is that within 4 Å whose 1s level the defect moves most, up or down. In, Ga and Zn count as bonded to O within 2.65, 2.35 and 2.5 Å, and to H within 2.45, 2.2 and 2.25, and H to O within 1.3.", "film's_making": "The film is modelled by 6 cubic, periodic and stoichiometric cells of 150 atoms, with no surface and no hydrogen of their own. A learned potential cooled each from a melt, at 30 K/ps from 1,900 to 700 K, at no pressure. Most compositions were cooled more slowly, but those like this one then tend to crystallise. 2 more of this film's cells were dropped for beginning to crystallise. r²SCAN relaxed the cells to zero pressure, though a cube keeps a shear stress of about 1 GPa, and aged them: it put a vacancy (neutral, and +2) or a proton at each O, or a hydride beside each metal atom, relaxed, undid that and relaxed again, and kept any form that was over 0.04 eV lower with no O–O or metal–metal bond. A wider search can still find lower ones. A sputtered or ALD film isn't made so, and its structure may differ.", "known_errors": "An initial-state shift can have the wrong sign beside a defect: in our first 450 or so defects, r²SCAN's hole added 0.4 to 1.0 eV at a hydroxyl, and took 0.3 to 1.0 eV from a metal with trapped electrons, 0.2 ± 0.1 from a hydride's metal and 0.1 ± 0.2 from an O beside a vacancy. Beside a charged defect that was alone, with no free carriers, the shifts would be roughly 0.2 eV higher for each positive charge and lower for each negative one, which can be 100% of them, and that isn't added. The few drawn atoms leave the zero of the shifts with a hole unsure by about 0.04 eV, or 8% of a shift of 0.5 eV. In five defects' cells, a cutoff of 600 eV or four k-points moved r²SCAN's shifts by at most 0.01 eV, or 2% of their mean size. Between gases, such shifts were within about 5% of those of PySCF with all electrons, though each metal had only two or three gases. No larger cell was tried, and no second code has repeated a film.", "lab_check": "Against hydroxyls' measured O 1s shifts in eight crystalline hydroxides and oxyhydroxides, r²SCAN's were 14% (0.16 eV) off on average, mostly too small, which passes our bar of 25%. LAK's and HSE06's were 12% off. In amorphous InGaZnO₄, ZnGa₂O₄ and ZnAl₂O₄, seven separations of O 1s from a metal's line, less the same in that metal's own oxide, were 92% (0.23 eV) off in r²SCAN, which misses that bar, though the sources themselves scatter by 0.1 to 0.3 eV. The shifts of metal–metal bonds in GaSe and InSe had the right sign and were 33% too small, but are too few for a test. No shift at a vacancy or a hydride was checked.", "series": "XPS shifts: added H atoms in amorphous In–Zn oxide (In:Zn = 1:5)", "cell": {"name": "cell 6, site 103", "atoms_with_no_defect": "In12 Zn60 O78", "side_Å": 12.22, "film's_density_g/cm³": 5.92}, "charge": "+1", "hydrogen_is": "a hydroxyl", "atoms_within_4_Å_of_the_defect_or_described_below,_by_their_numbers_in_this_cell,_xyz_in_Å": "H 150: 0.00 0.00 0.00; O 83: -0.55 -0.78 -0.21; O 121: 0.27 1.12 1.33; Zn 23: -1.13 -0.07 1.85; Zn 45: -0.85 -0.37 -2.18; Zn 12: 0.32 -2.37 0.48; O 102: -0.49 1.56 -1.90; O 103: 2.46 0.65 -0.88; Zn 61: -2.06 1.69 -0.64; In 11: 2.30 0.79 1.28; Zn 68: 1.33 2.19 -1.38; O 100: -2.55 0.99 1.16; Zn 62: -0.32 2.92 1.15; O 91: 2.18 -2.51 0.90; Zn 56: 2.31 -0.38 -2.62; O 116: 0.55 -1.01 -3.40; O 110: 0.06 -3.40 -1.18; O 108: 2.09 -0.54 3.02; O 126: -1.24 -1.26 3.31; O 140: 0.95 3.71 -0.12; O 97: -2.68 -0.69 -2.65; Zn 17: 0.64 -1.70 3.45; O 92: -1.14 -3.45 1.45", "about_this_form": ["The film doesn't go back once this defect is undone, so its changes include a lasting rearrangement."], "atoms": [{"line": "O 1s of atom 83", "is": "a hydroxyl's O", "neighbours_(and_how_many_O_each_metal_has)": "Zn at 1.94 Å (4 O), Zn at 2.03 Å (4 O), Zn at 2.26 Å (4 O); H at 0.983 Å", "from_the_defect_Å": 0.98, "in_the_perfect_film": "Zn at 1.92 Å (4 O), Zn at 1.93 Å (4 O), Zn at 1.98 Å (4 O), Zn at 2.11 Å (5 O)", "moved_from_there_Å": 0.65, "initial-state_shift_in_r²SCAN_eV": 0.8, "of_which_the_change_from_the_perfect_film_eV": 1.02, "shift_with_the_hole_eV": {"r²SCAN": 1.53, "LAK": 1.67, "HSE06": 1.58}}, {"line": "Zn 2p of atom 23", "is": "the most changed metal within 4 Å", "neighbours": "O at 1.89, 1.90, 1.91 and 2.26 Å; nearest metal Zn at 2.89 Å", "from_the_defect_Å": 2.17, "in_the_perfect_film": "O at 1.92, 1.93, 1.93 and 1.98 Å; nearest metal Zn at 2.83 Å", "moved_from_there_Å": 0.59, "initial-state_shift_in_r²SCAN_eV": 0.46, "of_which_the_change_from_the_perfect_film_eV": 0.87, "shift_with_the_hole_eV": {"r²SCAN": 0.37, "LAK": 0.36, "HSE06": 0.41}}], "other_atoms_within_4_Å": {"columns": "the atom (and its neighbours), its distance from the defect in Å, its initial-state shift in r²SCAN, and the change in that from the perfect film, in eV", "rows": ["O 121 (InZn2) 1.76 -0.16 0.45", "Zn 45 (4 O) 2.37 0.08 0.40", "Zn 12 (4 O) 2.44 0.39 0.15", "O 102 (Zn4) 2.50 0.48 0.22", "O 103 (InZn3) 2.70 0.18 -0.05", "Zn 61 (4 O) 2.74 0.01 0.22", "In 11 (5 O) 2.74 -0.03 0.02", "Zn 68 (4 O) 2.91 0.26 0.19", "O 100 (Zn4) 2.98 0.36 0.31", "Zn 62 (4 O) 3.16 -0.14 0.12", "O 91 (Zn4) 3.44 0.31 0.23", "Zn 56 (4 O) 3.51 -0.01 0.03", "O 116 (Zn4) 3.59 0.27 0.33", "O 110 (InZn3) 3.60 0.30 0.23", "O 108 (InZn3) 3.71 0.18 0.14", "O 126 (Zn4) 3.76 0.77 0.35", "O 140 (In2Zn2) 3.83 0.02 0.43", "O 97 (Zn4) 3.83 -0.09 0.16", "Zn 17 (3 O) 3.90 0.67 0.22", "O 92 (Zn4) 3.91 0.23 0.34"]}, "initial-state_shifts_in_r²SCAN_of_the_cell's_77_O_other_than_a_hydroxyl's": {"mean_change_from_the_perfect_film_of_the_12_within_4_Å_eV": 0.26, "greatest_eV": {"here": 0.77, "at_the_same_sites_in_the_perfect_film": 0.56}, "number_over_+0.8_eV": {"here": 0, "at_the_same_sites_in_the_perfect_film": 0}}, "rough_addition_to_the_shifts_beside_the_defect_if_it_were_alone,_with_no_background_or_free_carriers,_as_a_point_charge_in_the_film's_calculated_static_permittivity_eV": 0.23, "mean_seconds_for_one_hole_on_16_vCPUs,_with_the_last_two_starting_from_r²SCAN's_orbitals": {"the start in PBEsol": 170, "r²SCAN": 298, "LAK": 542, "HSE06": 2152}, "run_times": ["r²SCAN ground state, with core levels and field gradients, in VASP, 2 runs (150 to 151 atoms): 411 to 516 s each on 16 vCPUs (AMD EPYC).", "single points with a core hole in r²SCAN, then LAK, then HSE06, in VASP, 2 runs (151 atoms): 2,840 to 3,487 s each on 16 vCPUs (AMD EPYC, Intel Xeon).", "LAK ground state, with core levels and field gradients, in VASP (151 atoms): 496 s on 16 vCPUs (AMD EPYC).", "HSE06 ground state, with core levels and field gradients, in VASP (151 atoms): 1,952 s on 16 vCPUs (Intel Xeon)."]}